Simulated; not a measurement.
{"formula": "CoSnAs", "space_group": "P2_1/c", "property": "plasma frequency and Fermi velocity", "method": {"name": "r²SCAN", "program": "The DFT code and BoltzTraP2 26.3.1", "known_error": "In our tests on 28 metals, its plasma frequencies missed the measured ones by 13% in the median and were mostly too high, most of all in the magnets Fe and FeSn, at 1.7 and 2.6 times the measured."}, "notes": ["BoltzTraP2 interpolated the bands from 1995 irreducible k-points. The sums over the Fermi surface are at 300 K, without spin–orbit coupling. The plasma frequency is Drude's, unscreened. All electrons are taken to have one mean free path λ, which isn't calculated. Correlations that make electrons heavier are left out.", "The remaining notes are on the crystal's structure and ground state.", "r²SCAN puts the magnetic metals Cr, Fe and Co too low in energy beside many of their compounds, so one that has been made can seem unstable, most of all where that element is among its competing phases. r²SCAN puts grey tin, the reference for Sn, about 0.1 eV per atom too far below white tin, the metal (against the real difference in Mehl et al., arXiv:2010.07168). So a metal's formation energy can be about 0.1 eV too high for each Sn atom, as our fit to measured intermetallics also finds, with a wide scatter. That changes its energy above the hull only where elemental Sn is a competing phase."], "structure": {"cell": {"a": 6.232, "b": 6.046, "c": 6.27, "beta": 114.78}, "sites": [["Co", "4e", 0.1979, 0.022, 0.1983], ["Sn", "4e", 0.3578, 0.6408, 0.1224], ["As", "4e", 0.1462, 0.1409, 0.8378]], "relaxed_in": "r²SCAN", "starting_structure": "a calculated one from the Alexandria database"}, "values": {"plasma_frequency_eV": 3.1, "rms_fermi_velocity_1e5_m_per_s": 3.8, "resistivity_times_mean_free_path_1e-16_ohm_m2": 21.1, "lowest_plasma_frequency_eV": 2.34, "highest_plasma_frequency_eV": 3.5, "resistivity_times_mean_free_path_along_best_axis_1e-16_ohm_m2": 16.7, "resistivity_times_mean_free_path_along_worst_axis_1e-16_ohm_m2": 34.3}, "ground_state": {"method": "r²SCAN", "program": "dft", "energy_above_hull_meV_per_atom": 66, "magnetic_order": "none"}, "notes_on_the_results": {"notes": ["The plasma frequency is 3.50 eV along b, 3.33 at 4° from [10−1] and 2.34 at 3° from [101], with a root mean square of 3.10. On their own k-mesh, these sums have 0.46 states per eV and atom at the Fermi level.", "The resistivity times λ is 16.7 × 10⁻¹⁶ Ω m² along b, 19.0 at 6° from [10−1] and 34.3 at 6° from [101], with a harmonic mean of 21.1."]}, "run_times": {"this_property": ["r²SCAN single point with band energies, 8 runs (12 atoms, 240 k-points): from 15 s (bands at 113 k-points) to 77 s (bands at 742 k-points) on 16 vCPUs (AMD EPYC), summing to 4.7 min.", "BoltzTraP2, band interpolation and Boltzmann transport, 4 runs (12 atoms, 6 bands): from 2 s (113 irreducible k-points) to 23 s (1,995 irreducible k-points) on 4 vCPUs (AMD EPYC), summing to 34 s.", "Together these used 77 vCPU-minutes."]}}